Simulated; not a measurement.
{"formula": "Fe2Rh5Pt", "space_group": "I4/mmm", "property": "magnetic ground state among collinear orders", "method": {"name": "r²SCAN", "program": "dft", "known_error": "On metals of V to Ni other than oxides and halides in our tests, it told rightly whether a magnet has a net moment or is an antiferromagnet in 82 of 96, made strong magnets' net moments 14% too large on average, and gave moments to 13 of 22 that have no magnetic order. Its competing phases and elements may have used any of our builds. Put on one zero, their energies agreed within 0.13 meV per atom in nine of ten, but about one magnetic run in fifty ended in another state."}, "notes": ["The moments are spins alone, and a site's is that within a sphere whose radius is about 0.4 of its atom's shortest bond.", "A label such as Rh1 counts that element's sites, in the structure's order.", "The values with spin–orbit coupling rest on a further run, with no atom moved and the spins started along c. All the others leave it out.", "Moments that are too large can reverse the polarisation's sign, as they do in iron.", "r²SCAN puts the magnetic metals Cr, Fe and Co too low in energy beside many of their compounds, so one that has been made can seem unstable, most of all where that element is among its competing phases.", "In our tests r²SCAN made most magnetic metals' net moments too large, a few by over half. A weak moment can be several times too large, and even a large one may not be real."], "caution": "Some of these results are doubtful; see the notes after them.", "structure": {"cell": {"a": 5.374, "c": 7.584}, "sites": [["Fe", "4c", 0, 0.5, 0], ["Rh", "2a", 0, 0, 0], ["Rh", "8f", 0.25, 0.25, 0.25], ["Pt", "2b", 0, 0, 0.5]], "relaxed_in": "r²SCAN", "starting_structure": "a calculated one from the Alexandria database"}, "values": {"magnetic_order": "ferromagnetic", "kind_of_order_is_decided_in_this_method": true, "net_moment_μB_per_formula_unit": 8.34, "magnetisation_T": 0.89, "site_moments_μB": {"Fe": 3.4, "Rh1": 0.32, "Rh2": 0.36, "Pt": 0.18}, "spin_polarisation_at_fermi_level_percent": -4, "with_spin_orbit": {"sizes_of_spin_moments_μB": {"Fe": 3.4, "Rh": 0.35, "Pt": 0.16}, "net_spin_moment_μB_per_formula_unit": 8.33}, "without_it_on_the_same_k_points": {"sizes_of_spin_moments_μB": {"Fe": 3.4, "Rh": 0.35, "Pt": 0.17}, "net_spin_moment_μB_per_formula_unit": 8.34}, "list_of_orders": [{"order": "parallel spins", "energy_meV_per_magnetic_atom": 0}, {"order": "spins opposed in 1/6 of the Fe–Fe pairs at 3.80 Å", "energy_meV_per_magnetic_atom": 23}, {"order": "spins opposed in 2/3 of the Fe–Fe pairs at 3.80 Å", "energy_meV_per_magnetic_atom": 58}, {"order": "spins opposed in 1/3 of the Fe–Fe pairs at 3.80 Å", "energy_meV_per_magnetic_atom": 63}, {"order": "spins opposed in all of the Fe–Fe pairs at 3.80 Å", "energy_meV_per_magnetic_atom": 258}]}, "ground_state": {"method": "r²SCAN", "program": "dft", "energy_above_hull_meV_per_atom": 12}, "notes_on_the_results": {"notes": ["By their coarse meshes of k-points, the list's energies can be several meV off.", "The polarisation is averaged over about 0.1 eV, and is negative since it favours the minority spin.", "This is the lowest state found from nine collinear starts. The list's distances and energies, per Fe, are from rougher runs with fewer k-points, on the structure relaxed from parallel spins. With the two compared states relaxed and with the full k-points, the best other state lies 15.9 meV per Fe higher. The best other state turns over less often than the simplest orders do, as with two layers up and two down, or unevenly, as with one spin in four. Against parallel spins, the lowest of the simplest lies at +58 meV per Fe with the full k-points. The list leaves out further states, from +75 up."]}}